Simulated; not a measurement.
{"formula": "ZnInF3", "space_group": "Pm-3m", "property": "Bader charges", "method": {"name": "r²SCAN, with Bader's analysis of the density", "program": "our DFT code", "known_error": "In our tests on over 100 crystals, our DFT code's and VASP's mean charges of an element differed by 0.01 e in the median, and by about 0.3 e at most, in perchlorates, where our DFT code's match a calculation with all the electrons."}, "notes": ["A Bader charge is not an oxidation state: in a salt it's usually smaller, and in an alloy it also counts how the atoms share the space.", "Our own script averages the atoms' charges, and gives any maximum of the density on a bond between two like atoms of a non-metal or metalloid to those atoms.", "The remaining notes are on the crystal's structure and ground state.", "The gap of a halide in r²SCAN is typically 25 to 35% too narrow, by our tests."], "values": {"mean_charges_e": {"Zn": 1.51, "In": 0.96, "F": -0.82}, "mean_basin_volumes_Å3": {"Zn": 8.6, "In": 22.8, "F": 12.8}}, "structure": {"cell": {"a": 4.116}, "sites": [["Zn", "1a", 0, 0, 0], ["In", "1b", 0.5, 0.5, 0.5], ["F", "3d", 0.5, 0, 0]], "relaxed_in": "r²SCAN", "starting_structure": "a calculated one from the Alexandria database"}, "ground_state": {"method": "r²SCAN", "program": "our DFT code", "energy_above_hull_meV_per_atom": 68, "magnetic_order": "none"}, "run_times": {"this_property": ["Our DFT code, r²SCAN single point with Bader charges (5 atoms, 9×9×9 k-mesh): 3 s on 4 vCPUs (AMD EPYC)."]}}